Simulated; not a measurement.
{"formula": "LiAg2Sn", "space_group": "Fm-3m", "property": "plasma frequency and Fermi velocity", "method": {"name": "r²SCAN", "program": "The DFT code and BoltzTraP2 26.3.1", "known_error": "In our tests on 28 metals, its plasma frequencies missed the measured ones by 13% in the median and were mostly too high, most of all in the magnets Fe and FeSn, at 1.7 and 2.6 times the measured."}, "notes": ["BoltzTraP2 interpolated the bands from 104 irreducible k-points. The sums over the Fermi surface are at 300 K, without spin–orbit coupling. The plasma frequency is Drude's, unscreened. All electrons are taken to have one mean free path λ, which isn't calculated. Correlations that make electrons heavier are left out."], "caution": "The crystal's structure or ground state is in some doubt; see the notes after the results.", "values": {"plasma_frequency_eV": 7.26, "rms_fermi_velocity_1e5_m_per_s": 12.6, "resistivity_times_mean_free_path_1e-16_ohm_m2": 12.1}, "structure": {"cell": {"a": 6.619}, "sites": [["Li", "4a", 0, 0, 0], ["Ag", "8c", 0.25, 0.25, 0.25], ["Sn", "4b", 0.5, 0.5, 0.5]], "relaxed_in": "r²SCAN", "starting_structure": "a measured one from the Crystallography Open Database"}, "ground_state": {"method": "r²SCAN", "program": "dft", "energy_above_hull_meV_per_atom": 10, "magnetic_order": "none"}, "notes_on_the_results": {"notes": ["On their own k-mesh, these sums have 0.23 states per eV and atom at the Fermi level.", "The remaining notes are on the crystal's structure and ground state.", "Learned potentials relaxed some other structures of this formula and put them higher, and DFT didn't calculate them, so one may still be lower."]}, "run_times": {"this_property": ["r²SCAN single point with band energies, 3 runs (4 atoms, 9×9×9 k-mesh): from 7 s (bands at 104 k-points) to 10 s (bands at 320 k-points) on 4 vCPUs (AMD EPYC), summing to 25 s.", "BoltzTraP2, band interpolation and Boltzmann transport, 2 runs (4 atoms, 3 bands): 8 s (45 irreducible k-points) and 8 s (104 irreducible k-points) on 4 vCPUs (Intel Xeon).", "Together these used 2.7 vCPU-minutes."]}}